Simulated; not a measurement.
{"material": "amorphous Hf₈₈Ta₁₂ oxide", "family": "amorphous high-κ oxides", "design": {"base": "Hf", "second": "Ta", "second_percent": 12, "third": null, "third_percent": 0, "fourth": null, "fourth_percent": 0, "nitrogen": 0}, "nominal_atomic_percent": {"Hf": 28.76, "O": 67.32, "Ta": 3.92}, "method": "One cell of this glass, which learned potentials quenched from the melt and DFT then relaxed. One cell's values scatter about the glass's. Springs kept the hot anions from pairing. So fast a quench leaves more disorder than a real glass has, and the composition may really crystallise or unmix. VASP then calculated the cells in r²SCAN+rVV10 at one k-point, without spin. A cell counts as relaxed if no force is over 0.15 eV/Å. A learned potential proposes how the ions follow a strain or a field, and directions in which it slides are pinned. That can leave one cell's modulus a fifth too high. The moduli are Voigt's averages, an upper bound. Neighbours are counted within 1.32 times the cation's usual distance to its three nearest anions, and their means are over the cations. The mean bond length averages each kind of bond's median. The formation energy is from the elements' crystals and molecules, whose runs had their own cutoff and k-meshes, with no correction. The electrons' responses are plain r²SCAN's. The spectrum is of independent electrons on a finer mesh, with the empty bands raised by HSE06's shift. Tauc's line is fitted where α is 30,000 to 200,000 per cm, and no gap is given where it ends well below the cells' lowest transitions. The index is at 633 nm, from ε∞ in a finite field, with that spectrum's dispersion.", "check_against_measurements": {"summary": "Against measurements on dense films and bulk glasses of oxides and oxynitrides, this method's mean error, and its root-mean-square error in a change, were: density 1% low and 5% (45 cases); Young's modulus 18% low and 21% (29 cases); index 1% high and 3% (34 cases); dielectric constant κ 3% low and 37% (76 cases); Tauc gap 13% low and 23% (31 cases, and 1 with no value). Over amorphous materials of all sorts, they were 1% high and 2% for 50 bond lengths, and 1% high and 13% for 53 coordination numbers. No formation energy or thermal conductivity was compared.", "properties": {"density": {"bar": "met", "least_change_taken_as_resolved": "12%"}, "Young's modulus": {"bar": "missed, with an error in a change of 21% (23% among films), against a bar of 11% and 64% for predicting no change", "least_change_taken_as_resolved": "26%"}, "refractive index": {"bar": "missed, with an error in a change of 4.1% among films, against a bar of 3.5% and 19% for predicting no change", "least_change_taken_as_resolved": "7%"}, "dielectric constant κ": {"bar": "missed, with an error in a change of 37% (45% among films), against a bar of 15% and 90% for predicting no change", "least_change_taken_as_resolved": "57%"}, "Tauc gap": {"bar": "missed, with an error in a change of 23%, against a bar of 9% and 39% for predicting no change", "least_change_taken_as_resolved": "26%"}, "mean bond length": {"bar": "missed, with an error in a change of 2.7% among films, against a bar of 2% and 22% for predicting no change", "least_change_taken_as_resolved": "4%"}, "mean coordination number": {"bar": "missed, with an error in a change of 13% (15% among films), against a bar of 10% and 69% for predicting no change", "least_change_taken_as_resolved": "17%"}}}, "atoms_in_the_cell": {"Hf": 29, "O": 68, "Ta": 4}, "density_g_per_cm3": 9.303, "youngs_modulus_gpa": 144.689, "mean_coordination": 6.364, "mean_bond_length_angstrom": 2.093, "formation_energy_ev_per_atom": -3.631, "static_dielectric_constant": 19.36, "refractive_index": 2.103, "tauc_gap_ev": 5.137, "bulk_modulus_gpa": 136.485, "shear_modulus_gpa": 54.669, "electronic_dielectric_constant": 4.288, "hse06_gap_between_levels_at_gamma_ev": 5.129, "failures": [], "structure_from_the_learned_potential": {"cubic_cell_side_angstrom": 10.787, "positions_angstrom": {"Hf": [[7.36, 10.747, 0.465], [9.924, 5.401, 5.205], [5.601, 5.618, 9.516], [7.621, 7.671, 6.749], [0.092, 1.515, 0.318], [0.859, 0.141, 3.103], [4.777, 8.608, 8.782], [4.983, 3.419, 6.956], [10.31, 8.634, 0.374], [10.544, 8.775, 5.189], [6.718, 5.273, 4.917], [3.324, 6.11, 6.908], [2.824, 3.562, 9.969], [7.816, 6.054, 1.948], [4.627, 8.558, 5.096], [1.678, 2.731, 5.961], [8.617, 2.7, 2.431], [7.765, 3.259, 9.897], [5.159, 3.479, 1.732], [4.02, 0.337, 6.882], [3.878, 1.254, 3.722], [3.675, 0.19, 0.191], [1.208, 0.026, 8.476], [1.417, 3.484, 2.81], [2.057, 7.166, 3.277], [10.743, 5.47, 0.56], [8.455, 2.393, 5.865], [10.43, 3.265, 8.184], [7.101, 0.043, 8.019]], "O": [[8.931, 1.478, 0.779], [2.039, 0.852, 6.881], [10.68, 2.037, 2.477], [10.553, 4.793, 7.005], [9.772, 3.928, 10.024], [4.217, 4.853, 0.226], [2.864, 4.267, 6.269], [0.613, 9.084, 9.455], [5.163, 5.354, 6.298], [3.164, 6.841, 4.895], [7.384, 1.26, 9.647], [5.617, 9.692, 7.066], [0.525, 9.348, 6.989], [8.504, 8.781, 5.07], [8.045, 5.675, 6.353], [5.418, 10.223, 1.322], [0.18, 10.4, 1.261], [8.229, 9.193, 7.905], [8.347, 6.164, 3.855], [10.499, 2.202, 6.366], [7.816, 0.509, 6.155], [10.221, 6.852, 9.728], [6.998, 2.864, 1.05], [6.227, 7.348, 5.26], [5.225, 7.335, 10.764], [8.02, 1.545, 3.941], [1.321, 7.478, 0.898], [8.62, 9.43, 10.63], [3.636, 6.669, 1.887], [1.806, 1.681, 4.15], [3.896, 8.602, 3.172], [8.899, 3.781, 4.411], [1.282, 9.044, 3.691], [9.541, 7.022, 1.365], [3.944, 2.106, 5.666], [3.435, 8.865, 0.162], [5.47, 1.847, 2.832], [1.237, 3.211, 0.65], [1.188, 5.412, 2.287], [0.76, 4.082, 4.591], [0.313, 6.91, 4.454], [6.362, 3.952, 8.673], [5.417, 1.505, 7.693], [3.971, 4.448, 8.502], [8.477, 2.799, 7.891], [8.023, 10.235, 2.347], [9.311, 4.487, 1.754], [1.675, 2.977, 8.398], [2.834, 0.421, 2.096], [10.106, 10.579, 4.323], [1.782, 5.389, 10.256], [6.599, 3.347, 5.717], [6.284, 4.796, 2.863], [3.784, 8.174, 6.933], [3.385, 10.324, 8.728], [7.158, 5.252, 0.007], [10.474, 1.191, 9.123], [1.492, 6.706, 7.632], [3.396, 3.301, 2.843], [5.965, 10.003, 9.687], [6.629, 7.692, 2.191], [9.755, 7.34, 6.637], [3.678, 6.821, 9.021], [4.148, 2.204, 0.088], [3.699, 10.422, 5.028], [1.863, 0.757, 10.324], [6.062, 9.92, 4.282], [6.248, 7.171, 8.281]], "Ta": [[0.093, 7.672, 8.137], [2.994, 6.794, 0.114], [7.82, 10.388, 4.179], [5.018, 8.377, 1.653]]}}, "structure_relaxed_by_dft": {"cubic_cell_side_angstrom": 10.764, "positions_angstrom": {"Hf": [[7.344, 10.713, 0.477], [9.913, 5.397, 5.181], [5.597, 5.61, 9.49], [7.606, 7.644, 6.729], [0.07, 1.538, 0.297], [0.849, 0.153, 3.088], [4.766, 8.587, 8.77], [4.975, 3.405, 6.947], [10.295, 8.63, 0.38], [10.523, 8.762, 5.171], [6.699, 5.259, 4.907], [3.31, 6.094, 6.894], [2.806, 3.548, 9.943], [7.813, 6.054, 1.946], [4.609, 8.534, 5.079], [1.667, 2.725, 5.948], [8.602, 2.703, 2.434], [7.738, 3.249, 9.874], [5.145, 3.476, 1.725], [4.016, 0.331, 6.874], [3.879, 1.248, 3.721], [3.653, 0.2, 0.199], [1.205, 0.022, 8.455], [1.417, 3.478, 2.8], [2.052, 7.167, 3.259], [10.728, 5.462, 0.563], [8.423, 2.382, 5.842], [10.391, 3.25, 8.157], [7.106, 0.034, 8.016]], "O": [[8.9, 1.443, 0.801], [2.04, 0.86, 6.868], [10.658, 2.044, 2.464], [10.531, 4.788, 6.993], [9.769, 3.868, 10.024], [4.2, 4.842, 0.225], [2.864, 4.25, 6.245], [0.602, 9.071, 9.439], [5.158, 5.347, 6.306], [3.154, 6.827, 4.887], [7.349, 1.259, 9.649], [5.615, 9.672, 7.056], [0.527, 9.327, 6.968], [8.478, 8.753, 5.057], [8.027, 5.653, 6.347], [5.391, 10.222, 1.314], [0.18, 10.398, 1.248], [8.262, 9.163, 7.876], [8.34, 6.161, 3.853], [10.464, 2.201, 6.338], [7.783, 0.496, 6.14], [10.193, 6.828, 9.719], [6.994, 2.872, 1.057], [6.213, 7.325, 5.244], [5.207, 7.304, 10.747], [8.002, 1.537, 3.928], [1.328, 7.475, 0.902], [8.609, 9.412, 10.588], [3.652, 6.654, 1.893], [1.803, 1.682, 4.141], [3.857, 8.593, 3.164], [8.865, 3.775, 4.394], [1.268, 9.038, 3.675], [9.525, 7.021, 1.371], [3.952, 2.092, 5.648], [3.44, 8.846, 0.149], [5.471, 1.845, 2.827], [1.25, 3.217, 0.656], [1.205, 5.408, 2.275], [0.748, 4.079, 4.576], [0.323, 6.9, 4.429], [6.332, 3.932, 8.653], [5.412, 1.497, 7.692], [3.951, 4.437, 8.485], [8.441, 2.778, 7.877], [8.011, 10.179, 2.345], [9.301, 4.486, 1.75], [1.655, 2.972, 8.372], [2.817, 0.42, 2.094], [10.073, 10.563, 4.318], [1.778, 5.374, 10.226], [6.579, 3.334, 5.702], [6.272, 4.795, 2.86], [3.777, 8.156, 6.921], [3.377, 10.304, 8.722], [7.153, 5.245, 0.002], [10.437, 1.179, 9.084], [1.489, 6.707, 7.636], [3.398, 3.289, 2.842], [5.99, 9.944, 9.66], [6.616, 7.685, 2.177], [9.744, 7.305, 6.587], [3.68, 6.796, 9.002], [4.152, 2.204, 0.098], [3.682, 10.39, 5.023], [1.853, 0.796, 10.293], [6.037, 9.893, 4.272], [6.241, 7.159, 8.263]], "Ta": [[0.065, 7.66, 8.119], [3.002, 6.767, 0.115], [7.807, 10.359, 4.179], [4.998, 8.365, 1.651]]}}, "run_times": ["melt and quench on the learned potential PET-MAD-S 1.6 (with VASP's single points, to correct its pressure), 6 runs (101 atoms): 5,211 to 10,209 s each on 4 vCPUs (AMD EPYC, Intel Xeon).", "r²SCAN+rVV10 relaxation in VASP, 6 runs (101 atoms): 393 to 1,089 s each on 16 vCPUs (AMD EPYC).", "r²SCAN response to a field in VASP, 4 runs (101 atoms): 1,624 to 1,939 s each on 16 vCPUs (AMD EPYC).", "r²SCAN+rVV10 force constants in VASP, 4 runs (101 atoms): 572 to 744 s each on 16 vCPUs (AMD EPYC).", "r²SCAN+rVV10 elastic constants in VASP, 6 runs (101 atoms): 815 to 1,511 s each on 16 vCPUs (AMD EPYC).", "HSE06 levels in VASP, 4 runs (101 atoms): 273 to 450 s each on 16 vCPUs (AMD EPYC).", "r²SCAN optical spectrum in VASP, 4 runs (101 atoms): 448 to 874 s each on 16 vCPUs (AMD EPYC, Intel Xeon)."]}